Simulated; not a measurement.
{"film": "amorphous In–Zn oxide (In:Zn = 5:1)", "defect": "an oxygen vacancy", "series": "Oxygen vacancies in amorphous In–Zn oxide (In:Zn = 5:1), from site to site", "method": "Plane-wave PAW DFT in our DFT code, at the one k-point (¼, ¼, ¼) and at the film's own fixed lattice. r²SCAN found the structures, with the middle of a smooth cutoff at 330 eV in the searches and then at 540 eV. HSE06, DD-PBE0 and HISS are single points at those structures, at 510 eV. DD-PBE0 has 1/ε∞ = 0.244 of exact exchange, by the film's calculated ε∞, and HISS is a double range-separated hybrid. An even number of electrons was relaxed without spin, and then tested for a lower magnetic state in r²SCAN, but in the hybrids only at saddles with a narrow gap. \"HSE06, relaxed\" is no single point, but has each structure converged again in HSE06. At each charge DFT relaxed starting structures about the site, and for a full shell that stayed there a learned potential proposed more. The lowest form at the site was taken, which needn't be the lowest in the cell. Where hops were searched, it then settled, step by step, into any lower minimum that it reaches with its electrons kept, either over less than 0.2 eV or, if that minimum is no hop away, by a way no higher than its lowest hop. Values are for the settled form unless they say otherwise. A vacancy lies at that O site of the perfect film which is left over when all O are matched to those by the least movement, so it can move while trapped electrons stay on some of the same metals. An ionised one often settles at another site, and its main level then includes that move. Annealing, which wasn't done, would let an ionised one find lower sites and the glass close up further about it, and so raise its levels. A formation energy has the Fermi level at the conduction edge, counts O from ½O₂ and H from ½H₂ at rest, and has Kumagai and Oba's correction for a charge's images. A level (q/q′) is the Fermi level at which those charges tie. Levels are counted from the same method's conduction edge in the perfect cell, with its atoms at rest, so a negative one is in the gap and a positive one in the band. That edge is at Γ, from a 2×2×2 mesh. Electrons that spread over more than a quarter of the atoms are the band's, and give no value. Atoms' shares and charges, lengths and harmonic wavenumbers are r²SCAN's. A free energy adds the ideal gas and three modes for each atom that comes or goes, and no other change in the film's vibrations or edges. To see whether the glass itself had relaxed, each full shell's form was undone, with any missing O put back in the best of up to 25 holes. A form one hop away wasn't, and may include such a gain. It's the end of one of the lowest few hops, and others may end lower. In, Ga and Zn count as bonded to O within 2.65, 2.35 and 2.5 Å, and to H within 2.45, 2.2 and 2.25. A bond to O is broken or made if it passes that by 0.15 Å on both sides. Coordinates are in Å from the O, the vacant site, the H or the middle of two H.", "film's_making": "The film is modelled by 7 cubic, periodic and stoichiometric cells of 174 atoms, with no surface and no hydrogen of their own. A learned potential cooled each from a melt, at 30 K/ps from 1,900 to 700 K, at no pressure. Most compositions were cooled more slowly, but those like this one then tend to crystallise. 1 more of this film's cells was dropped for beginning to crystallise. r²SCAN relaxed the cells to zero pressure, though a cube keeps a shear stress of about 1 GPa, and aged them: it put a vacancy (neutral, and +2) or a proton at each O, or a hydride beside each metal atom, relaxed, undid that and relaxed again, and kept any form that was over 0.04 eV lower with no O–O or metal–metal bond. A wider search can still find lower ones. A sputtered or ALD film isn't made so, and its structure may differ.", "known_errors": "At 34 sites r²SCAN's search was repeated with twice the effort and another seed. Of their 60 forms, 49 kept their energy within 0.05 eV. Seven came out lower, by up to 0.4 eV (about 30% of r²SCAN's gap), and four higher, by up to 0.75. Forms in five compositions were relaxed again in cells eight times as large, in r²SCAN at the lower cutoff and with no new search. Some bare vacancies then gave their electrons to the band, and fell by 0.4 to 1.5 eV (30% of r²SCAN's gap or more), so the small cell can hold forms that a film wouldn't. They were all three neutral ones whose filled level lay within 0.3 eV of the conduction edge, three of 13 from there to 0.7, and seven of nine at +1 within 0.6, but none of 13 deeper forms. With electrons kept at the defect, 39 levels moved by 0.05 eV (root mean square; 4% of that gap), and 81 formation energies by 0.06, but 20 others, in which more than five atoms move over 0.5 Å, by 0.18 (15%). At the same structures, 16 r²SCAN levels differed in VASP by 0.04 eV, and 40 formation energies by 0.07 (root mean squares; 3 and 5% of the gap). From each method's conduction edge, 29 levels lay on average 0.57 eV higher in r²SCAN than in the RPA with G₀W₀'s edge, and 0.40 higher in HSE06 (19 and 14% of G₀W₀'s gap). DD-PBE0's and HISS's differed from the RPA's by 2 and 5% of it (root mean squares), though their gaps are 17% wider. Where the ionised vacancy barely stays at its site, how far it settles depends on the search. ", "lab_check": "We found no measured thermodynamic level or formation energy of this defect in an amorphous film, so those and their trends with composition are unchecked. In crystalline ZnO, each method makes the vacancy deep, with no stable +1 charge, as is observed. Its filled level's depth there was 32% (1.0 eV) less than its absorption peak's energy in HSE06, which misses our bar of 0.8 eV, and 9 to 11% less in DD-PBE0 and HISS. With no bar set, 53 neutral vacancies' filled levels in amorphous InGaZnO₄ were compared with the mean optical depths of states in two sorts of transistor, which were put down to vacancies only by comparison with DFT. On average HSE06's were 17 and 31% too shallow, DD-PBE0's 36 and 13% too deep, and HISS's within 15%. HSE06's gap of amorphous InGaZnO₄ is 21% under measured ones, and DD-PBE0's and HISS's are 8 to 9% over.", "cell": {"atoms": "In60 Zn12 O102", "side_Å": 13.24, "film's_density_g/cm³": 6.63}, "site": "cell 5, site 113 (In3), an O that was chosen at random, apart from its cell's others, but its defect then led to a lower form of the cell, in which it needn't be a typical one", "that_O_in_the_perfect_film": {"its_metals_(and_how_many_O_each_has)": "In at 2.04 Å (5 O), In at 2.07 Å (6 O), In at 2.11 Å (5 O)", "Bader_charge_e": -1.26, "electron's_potential_energy_over_the_mean_at_O_eV": 0.34, "atoms_within_3.5_Å_xyz": "O 0.00 0.00 0.00; In -0.02 0.68 1.92; In -0.18 -1.79 -1.02; In -1.82 0.87 -0.59; O -0.90 2.34 0.74; O -0.81 -2.68 0.78; O 0.11 2.01 -2.11; O -2.27 -1.07 -1.63; O 2.03 -2.15 -0.92; O 0.16 -0.73 -3.03; O -3.07 -0.23 0.78; Zn -2.20 -1.79 1.74; O 1.76 1.61 2.51; In 0.42 3.39 -0.65"}, "cell's_gap_eV": {"r²SCAN": 0.8, "HSE06": 1.85, "DD-PBE0": 2.48, "HISS": 2.75, "HSE06, relaxed": 1.9}, "calculated_static_permittivity_in_the_correction": 15.4, "charges": [{"charge": "+2", "starting_structures": "26, of which 6 went to another place or bonding", "has_settled_at_another_O_site": {"its_metals_(and_how_many_O_each_has)": "Zn at 1.91 Å (4 O), In at 2.10 Å (6 O), In at 2.16 Å (6 O)", "Bader_charge_e": -1.3, "electron's_potential_energy_over_the_mean_at_O_eV": 0.85}, "from_the_chosen_site_Å": 2.9, "film's_change": {"furthest_move": "O by 1.86 Å", "move_over_0.5_Å": "2 O and 1 Zn", "bonds_broken": "1 In–O and 1 Zn–O", "bonds_made": "5 In–O and 1 Zn–O"}, "atoms_within_3.5_Å_xyz": "O 0.12 1.88 -0.11; Zn -1.50 1.29 1.20; In 0.71 1.05 -1.94; In 0.62 -2.24 0.61; O 1.87 -0.89 1.56; O -0.93 -2.44 -0.73; Zn 2.99 -0.17 0.13; O -2.71 -0.31 1.24; Zn 1.03 0.14 2.92; O 2.16 -2.17 -0.90; Zn -2.74 -1.66 -0.19; O 0.60 -0.68 -3.08; O -0.86 0.60 3.05; O -1.43 1.63 -2.39; O 2.76 0.66 -1.62; O -0.76 -2.44 2.38", "formation_energy_eV": {"r²SCAN": 1.32, "HSE06": 1.4, "DD-PBE0": 1.97, "HISS": 2.49, "HSE06, relaxed": 1.44}, "of_which_the_images'_correction_in_r²SCAN_eV": 0.35, "formation_energy_at_the_chosen_site,_before_it_settles_eV": {"r²SCAN": 2.53, "HSE06": 2.75, "DD-PBE0": 3.31, "HISS": 4.01, "HSE06, relaxed": 2.8}}, {"charge": "+1", "starting_structures": "5, of which 3 gave electrons to the conduction band", "trapped_electrons": {"of_the_highest_filled_level": "In with 4 O has 20% (and gains 0.36 e), In with 5 O has 5% (and gains 0.16 e), In with 4 O has 5% (and gains 0.12 e)", "closest_of_those_metals": "In–In at 3.24 Å, against 3.10 in the perfect film"}, "film's_change": {"furthest_move": "Zn by 0.99 Å", "move_over_0.5_Å": "1 Zn, 2 O and 1 In", "bonds_broken": "1 In–O and 1 Zn–O", "bonds_made": "1 In–O and 1 Zn–O"}, "trapped_electrons'_Kohn–Sham_level_eV": {"r²SCAN": -0.13, "HSE06": -0.5, "DD-PBE0": -1.09, "HISS": -0.96, "HSE06, relaxed": -0.6}, "formation_energy_eV": {"r²SCAN": 2.9, "HSE06": 2.97, "DD-PBE0": 3.26, "HISS": 3.94, "HSE06, relaxed": 2.99}, "of_which_the_images'_correction_in_r²SCAN_eV": 0.1}, {"charge": "0", "starting_structures": "23, of which 4 gave electrons to the conduction band", "trapped_electrons": {"of_the_highest_filled_level": "In with 4 O has 19% (and gains 0.61 e), In with 5 O has 7% (and gains 0.25 e), In with 4 O has 6% (and gains 0.24 e)", "closest_of_those_metals": "In–In at 3.02 Å, against 3.10 in the perfect film"}, "film's_change": {"furthest_move": "Zn by 0.98 Å", "move_over_0.5_Å": "1 Zn, 2 O and 1 In", "bonds_broken": "1 In–O and 1 Zn–O", "bonds_made": "1 In–O and 1 Zn–O"}, "atoms_within_3.5_Å_xyz": "In -0.01 0.48 1.75; In -0.20 -1.62 -0.94; In -1.91 0.91 -0.55; O -0.82 2.30 0.65; O 1.95 -1.82 -0.67; O -0.80 -2.56 0.84; O 0.16 1.97 -2.07; O -2.28 -1.01 -1.58; O 0.13 -0.67 -2.96; O -3.20 -0.24 0.76; O 1.71 1.53 2.45; Zn -2.25 -1.73 1.79", "trapped_electrons'_Kohn–Sham_level_eV": {"r²SCAN": -0.06, "HSE06": -0.45, "DD-PBE0": -1.03, "HISS": -0.83, "HSE06, relaxed": -0.62}, "formation_energy_eV": {"r²SCAN": 3.07, "HSE06": 2.93, "DD-PBE0": 2.94, "HISS": 3.56, "HSE06, relaxed": 2.92}}], "level_(+2/0)_from_the_conduction_edge_eV": {"r²SCAN": 0.87, "HSE06": 0.76, "DD-PBE0": 0.48, "HISS": 0.53, "HSE06, relaxed": 0.74}, "stable_charge_at_the_conduction_edge,_before_any_hop": {"r²SCAN": "+2", "HSE06": "+2", "DD-PBE0": "+2", "HISS": "+2", "HSE06, relaxed": "+2"}, "those_methods_agree_on_it": true, "levels_with_every_charge_at_the_chosen_site_eV": {"(+2/0)": {"r²SCAN": 0.27, "HSE06": 0.09, "DD-PBE0": -0.18, "HISS": -0.23, "HSE06, relaxed": 0.06}, "(+2/+1)": {"r²SCAN": 0.37, "HSE06": 0.22, "DD-PBE0": -0.06, "HISS": -0.07, "HSE06, relaxed": 0.19}, "(+1/0)": {"r²SCAN": 0.17, "HSE06": -0.04, "DD-PBE0": -0.31, "HISS": -0.38, "HSE06, relaxed": -0.07}}, "correlation_energy_U_there,_the_second_electron's_level_less_the_first's_eV": {"r²SCAN": -0.2, "HSE06": -0.25, "DD-PBE0": -0.26, "HISS": -0.3, "HSE06, relaxed": -0.27}, "notes": ["Adding this defect and undoing it lowered the cell by 0.44 eV in r²SCAN, so the search began again from the lower cell, in which the chosen O may have moved, and all values are counted from that.", "At charge +2, it settled further once its search was pooled with another in this cell.", "At charge +1, in r²SCAN and HSE06, the highest filled level lies over the conduction edge or within 0.6 eV of it, so in a larger cell the band may take its electrons.", "At charge 0, in r²SCAN, the highest filled level lies over the conduction edge or within 0.3 eV of it, so in a larger cell the band may take its electrons.", "At charge 0, r²SCAN's search found a way under 0.2 eV high on which it gives electrons to the conduction band.", "At charge 0, the film doesn't go back once the defect is undone, but in r²SCAN stays 0.10 eV over where it began."], "note_on_the_runs": "A run of rough relaxations has up to four, with the time of all and the steps of the longest.", "run_times": ["rough r²SCAN relaxations of a search, in our DFT code, 57 runs (173 to 174 atoms): 49 to 839 s each on 8 vCPUs (AMD EPYC, Intel Xeon).", "relaxations with a learned potential, and not DFT, 4 runs (173 atoms): 4 to 8 s each on one shared H100.", "r²SCAN relaxation and single point, in our DFT code, 8 runs (173 to 174 atoms): 159 to 483 s each on 8 vCPUs (AMD EPYC, AMD EPYC 9755).", "rough r²SCAN relaxations of a search, in our DFT code, 3 runs (173 to 174 atoms): 178 to 440 s each on 4 vCPUs (AMD EPYC, AMD EPYC 9755, Intel Xeon).", "single points in HSE06, DD-PBE0, HISS, with the search for lower states, in our DFT code (173 atoms): 40 s on one H100.", "HSE06 relaxation and single point, in our DFT code (173 atoms): 21 s on one H100.", "single points in HSE06, DD-PBE0, HISS, with the search for lower states, in our DFT code, 4 runs (173 to 174 atoms): 37 to 139 s each on one H200.", "HSE06 relaxation and single point, in our DFT code, 4 runs (173 to 174 atoms): 19 to 61 s each on one H200.", "the molecule O₂ in each method, in our DFT code (2 atoms): 76 s on one H200.", "r²SCAN force constants by finite differences, in our DFT code (174 atoms): 245 s on 8 vCPUs (AMD EPYC).", "single points in r²SCAN, HSE06, DD-PBE0, HISS, with the search for lower states, in our DFT code (174 atoms): 158 s on one H200.", "single points in HSE06, with the search for lower states, in our DFT code (174 atoms): 38 s on one H200."]}